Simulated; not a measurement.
{"formula": "Sc4GeCBi", "space_group": "Cmcm", "property": "electric field gradients and quadrupole couplings", "method": {"name": "r²SCAN", "program": "dft", "known_error": "In our tests on 74 crystals, 83 quadrupole couplings of various elements lay typically 10% from the measured ones, and within 25% four times in five, though small ones can be far off."}, "notes": ["The gradients are for atoms at rest. Vzz is the tensor's principal value of largest size. A coupling is the size of eQVzz/h, for the isotope's tabulated quadrupole moment Q (Stone, IAEA, INDC(NDS)-0833, 2021, and for Bi arXiv:2503.19488). A site's number counts its element's sites in the structure's order. The gradients are calculated with harder PAW data than usual, which can change the gradients at elements other than Bi by about a tenth.", "Spin–orbit coupling is left out, which can move the gradients at and beside Bi. In our tests it moved some heavy elements' by next to nothing, and Bi's in Bi₂Se₃ by over half."], "caution": "Some of these results are doubtful; see the notes after them.", "values": {"sites": {"Sc1": {"Vzz_1e21_V_per_m2": -6.41, "asymmetry": 0.11, "isotope": "45Sc", "quadrupole_coupling_size_MHz": 34.1, "highest_NQR_line_MHz": 7.3}, "Sc2": {"Vzz_1e21_V_per_m2": -6.32, "asymmetry": 0.14, "isotope": "45Sc", "quadrupole_coupling_size_MHz": 33.6, "highest_NQR_line_MHz": 7.2}, "Sc3": {"Vzz_1e21_V_per_m2": -12.1, "asymmetry": 0.22, "isotope": "45Sc", "quadrupole_coupling_size_MHz": 64.1, "highest_NQR_line_MHz": 13.7}, "Ge": {"Vzz_1e21_V_per_m2": -4.19, "asymmetry": 0.04, "isotope": "73Ge", "quadrupole_coupling_size_MHz": 19.8, "highest_NQR_line_MHz": 3.31}, "C": {"Vzz_1e21_V_per_m2": 0.56, "asymmetry": 0.04}, "Bi": {"Vzz_1e21_V_per_m2": -14.8, "asymmetry": 0.26, "Vzz_axis": "along b (towards a neighbouring Sc)", "isotope": "209Bi", "quadrupole_coupling_size_MHz": 151, "highest_NQR_line_MHz": 25.0}}}, "structure": {"cell": {"a": 6.25, "b": 14.603, "c": 6.264}, "sites": [["Sc", "4c", 0, 0.0878, 0.25], ["Sc", "4c", 0, 0.4002, 0.25], ["Sc", "8d", 0.25, 0.25, 0], ["Ge", "4c", 0, 0.888, 0.25], ["C", "4c", 0, 0.246, 0.25], ["Bi", "4c", 0, 0.6012, 0.25]], "relaxed_in": "r²SCAN", "starting_structure": "a calculated one from the Alexandria database"}, "ground_state": {"method": "r²SCAN", "program": "dft", "energy_above_hull_meV_per_atom": 20, "magnetic_order": "none"}, "notes_on_the_results": {"notes": ["By Löwdin's projections, Bi's p orbital along the axis of Vzz holds 1.38 electrons, and the two across it 1.34 each on average. These counts move charge from anions to cations, so they compare only between sites with like neighbours, and to about 0.03 electron. In our tests an imbalance of under 0.2 electron followed the gradient poorly.", "At Sc1, Sc2, Sc3, Ge and C, a coarser mesh of k-points may change the gradient by up to a quarter, or by 0.04 × 10²¹ V/m² where it is small."]}, "run_times": {"this_property": ["r²SCAN single point with electric field gradients, 2 runs (14 atoms, 800 eV cutoff): 36 s (320 k-points) and 58 s (600 k-points) on 16 vCPUs (AMD EPYC).", "r²SCAN single point (14 atoms, 320 k-points): 20 s on 16 vCPUs (AMD EPYC).", "Together these used 30 vCPU-minutes."]}}